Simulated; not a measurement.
{"formula": "Y2FeIr4P3", "space_group": "P-4m2", "property": "electric field gradients and quadrupole couplings", "method": {"name": "r²SCAN", "program": "dft", "known_error": "These runs use the DFT code's usual PAW data, as the ground state did."}, "notes": ["The gradients are for atoms at rest. Vzz is the tensor's principal value of largest size. A coupling is the size of eQVzz/h, for the isotope's tabulated quadrupole moment Q (Stone, IAEA, INDC(NDS)-0833, 2021). A site's number counts its element's sites in the structure's order.", "Spin–orbit coupling is left out, which can move the gradients at and beside Ir. In our tests it moved some heavy elements' by next to nothing, and Bi's in Bi₂Se₃ by over half.", "The gradients are those of the magnetic state, whose order, uneven filling of the orbitals or slight distortion can give a site a gradient or an asymmetry that the structure's symmetry forbids. Where it makes a site's atoms differ, the largest is given. An NQR line leaves out the hyperfine field of that order, which would split it.", "The remaining notes are on the crystal's structure and ground state.", "r²SCAN puts the magnetic metals Cr, Fe and Co too low in energy beside many of their compounds, so one that has been made can seem unstable, most of all where that element is among its competing phases.", "r²SCAN can give a metal moments that are too large, or that the real one lacks, and can choose the wrong order."], "caution": "Some of these results are doubtful; see the notes after them.", "structure": {"cell": {"a": 4.032, "c": 9.87}, "sites": [["Y", "2g", 0, 0.5, 0.2478], ["Fe", "1a", 0, 0, 0], ["Ir", "1c", 0.5, 0.5, 0.5], ["Ir", "1d", 0, 0, 0.5], ["Ir", "2g", 0, 0.5, 0.8674], ["P", "1b", 0.5, 0.5, 0], ["P", "2g", 0, 0.5, 0.638]], "relaxed_in": "r²SCAN", "starting_structure": "a calculated one from the Alexandria database"}, "values": {"sites": {"Y": {"Vzz_1e21_V_per_m2": -3.42, "asymmetry": 0.27}, "Fe": {"Vzz_1e21_V_per_m2": -5.29, "asymmetry": 0.0}, "Ir1": {"Vzz_1e21_V_per_m2": -8.17, "asymmetry": 0.0, "Vzz_axis": "along c", "isotope": "191Ir", "quadrupole_coupling_size_MHz": 161, "highest_NQR_line_MHz": 80.6}, "Ir2": {"Vzz_1e21_V_per_m2": -7.17, "asymmetry": 0.0, "Vzz_axis": "along c", "isotope": "191Ir", "quadrupole_coupling_size_MHz": 142, "highest_NQR_line_MHz": 70.8}, "Ir3": {"Vzz_1e21_V_per_m2": 9.04, "asymmetry": 0.95, "Vzz_axis": "at right angles to c", "isotope": "191Ir", "quadrupole_coupling_size_MHz": 178, "highest_NQR_line_MHz": 102}, "P1": {"Vzz_1e21_V_per_m2": 1.23, "asymmetry": 0.0}, "P2": {"Vzz_1e21_V_per_m2": -3.21, "asymmetry": 0.04}}}, "ground_state": {"method": "r²SCAN", "program": "dft", "energy_above_hull_meV_per_atom": 35, "magnetic_order": "antiferromagnetic", "kind_of_order_is_decided_in_this_method": false}, "notes_on_the_results": {"notes": ["By Löwdin's projections in the DFT code, Ir1's d orbitals hold 8.09 electrons, and dxy + dx²−y² − (dxz + dyz)/2 − dz² is −0.19, with z along the axis of Vzz; Ir2's d orbitals hold 8.08 electrons, and dxy + dx²−y² − (dxz + dyz)/2 − dz² is −0.16, with z along the axis of Vzz; Ir3's d orbitals hold 8.10 electrons, and dxy + dx²−y² − (dxz + dyz)/2 − dz² is −0.06, with z along the axis of Vzz. These counts move charge from anions to cations, so they compare only between sites with like neighbours, and to about 0.03 electron. A positive imbalance makes Vzz more positive, but uneven p orbitals, which aren't counted, often outweigh it.", "The gradient at Ir1, Ir2 and Ir3 is less sure than the known error says.", "At Y, Fe, P1 and P2, a coarser mesh of k-points may change the gradient by up to a quarter, or by 0.04 × 10²¹ V/m² where it is small.", "Where the asymmetry is near 1, Vzz's sign and axis say little.", "The remaining notes are on the crystal's structure and ground state.", "The magnetic order is undecided, since the lowest states are too close to rank with confidence."]}, "run_times": {"this_property": ["r²SCAN single point with electric field gradients (20 atoms, 576 k-points, spin-polarised): 2.3 min on 16 vCPUs (Intel Xeon).", "r²SCAN single point with electric field gradients on a coarser k-mesh as a check (20 atoms, 288 k-points, spin-polarised): 4.1 min on 4 vCPUs (Intel Xeon).", "r²SCAN single point (20 atoms, 288 k-points, spin-polarised): 46 s on 16 vCPUs (AMD EPYC).", "Together these used 66 vCPU-minutes."]}}